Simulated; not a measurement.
{"material": "Fm-3m Cu(111) on Pnma Fe₃C(010)", "family": "joints between two conductors", "design": {"substrate": "Fe3C", "film": "Cu", "fit": 1}, "method": "One abrupt interface between two stoichiometric slabs in vacuum, at 0 K, with the film strained to the substrate. Indices are on the axes of each space group's standard setting. Each crystal was relaxed beforehand in r²SCAN+rVV10 in VASP. The learned potential PET-MAD ranked its faces and endings, and with D3 chose the arrangement, and but for magnetic metals and some other magnets set the film's thinning and inner displacements and each slab's far face, which DFT holds as they are. r²SCAN+rVV10 in our DFT code (PAW, 480 eV, dipole correction) relaxed up to 6 Å on each side of the interface, and the same atoms of each slab alone, for up to three pairs of endings. The values are those of the pair with the highest work of separation less the cost of its two cuts, which is the potential's less what the bare slabs gain in DFT.", "check_against_measurements": {"summary": "The works were compared with published values for 30 pairs. The 6 pairs of solid elements, whose values rest on estimated surface energies, were 0.27 J/m² off (root mean square), but the 24 of a metal on a carbide, nitride or boride, mostly measured as liquid drops and then raised by 28% (the median by which the solid metals' calculated surface energies exceed their liquids' measured surface tensions), were 1.3 J/m² too high on average, and their differences hardly beat predicting none (1.15 against 1.26 J/m²). The work functions of 41 faces, nearly all of elements, were 0.31 eV off, and 0.11 eV too low on average. Works between other compounds, and the distance, are unchecked. About a fifth of the library was added after this comparison: most of its magnets, ordered alloys and semimetals, every crystal of over 24 atoms, and those with Pr, Nd or a noble gas.", "properties": {"work of separation": {"bar": "missed, with an error in a change of 1.18 J/m², against a bar of 0.45 and 1.44 for predicting no change", "least_change_taken_as_resolved": "1.45 J/m²"}, "contact potential": {"bar": "missed, with an error in a change of 0.41 eV, against a bar of 0.30 and 0.82 for predicting no change", "least_change_taken_as_resolved": "0.45 eV"}}}, "warnings": ["r²SCAN often makes a magnetic metal's moments too large, as it may Fe₃C's.", "Nothing tests how far the two crystals would react in time, or whether this interface could be grown. Other faces, endings or oxygen contents can give very different values."], "substrate": {"formula": "Fe3C", "space_group": "Pnma", "lattice_lengths_A": [5.168, 6.52, 4.538], "face": "(010)", "cells_in_the_ending": 1, "outer_planes_before_relaxing": "Fe₂, Fe₂ at 0.8 Å, Fe₂C₂ at 2.0 Å", "on_the_relaxed_bare_face": "each element's outermost atom lies at a depth of 0.0 Å for Fe and 2.1 Å for C", "bare_work_function_eV": 4.37}, "film": {"formula": "Cu", "space_group": "Fm-3m", "lattice_lengths_A": [3.569, 3.569, 3.569], "face": "(111)", "cells_in_the_ending": 1, "outer_planes_before_relaxing": "Cu, Cu at 2.1 Å", "note": "The lattice lengths are the unstrained crystal's, and the bare levels the strained film's.", "bare_work_function_eV": 4.75}, "fit": "4 cells of Cu(111) on 1 of Fe₃C(010), with [1-21] along [001], in 23.5 Å² and 56 atoms; the film is strained by +3.8% and +2.4% in the plane and −2.0% along its normal", "values": {"work_of_separation_J_per_m2": 3.66, "shortest_distance_across_A": 2.39, "contact_potential_eV": 0.37}, "standard_errors": {}, "definitions": {"work_of_separation_J_per_m2": "The energy to part the interface into two relaxed slabs, with the film still strained.", "shortest_distance_across_A": "The shortest distance between an atom of the substrate and one of the film.", "contact_potential_eV": "The film's work function less the substrate's, on the bare faces that join."}, "search": ["the learned potential PET-MAD, with D3's dispersion, relaxed 30 placings of 3 pairs of endings, and has a work of separation of 4.61 J/m² for this one", "Fe₃C ends, before relaxing and in one cell of its face, in Fe₂, Fe₂ at 0.8 Å, Fe₂C₂ at 2.0 Å", "the potential has no spin, and was given Cr in place of Fe", "in the search, magnetic Fe₃C kept its bulk's structure throughout"], "other_endings": ["in the same DFT with Fe₃C ending in Fe₂, Fe₂C₂ at 1.2 Å, Fe₂ at 2.5 Å, which ranks 0.32 J/m² behind: contact potential +0.53 eV and work of separation 3.43 J/m², with a bare work function of 4.22 eV for Fe₃C and Cu–Fe nearest across (its joined cell's furthest atom, of Cu, moved 0.74 Å)", "in the same DFT with Fe₃C ending in Fe₂C₂, Fe₂ at 1.2 Å, Fe₂ at 2.0 Å, which ranks 0.47 J/m² behind: contact potential +0.55 eV and work of separation 2.55 J/m², with a bare work function of 4.20 eV for Fe₃C and Cu–C nearest across (its joined cell's furthest atom, of Cu, moved 0.55 Å)"], "bonding": "shortest distance across 2.39 Å (Cu–Fe, the film's atom first); contacts within 1.17 times their covalent radii and 0.7 Å of both atoms' shortest: Cu–Fe 64.0 per nm² at 2.39–3.06 Å", "magnetism": ["bulk Fe₃C is ferromagnetic, with 2.4 to 2.5 µB on Fe and 7.0 µB for each formula unit, which came lowest from 7 collinear starts in VASP's r²SCAN before it was relaxed, by 139 meV for each magnetic atom; longer and non-collinear orders weren't tried, and the real crystal's may differ", "in our DFT code's spheres, which differ from VASP's, its magnetic atoms nearest the interface have 2.4 to 2.9 µB on Fe, against 2.5 to 3.0 µB on Fe at the bare face; inside the slab they have 2.3 to 2.4 µB on Fe", "with spins started as in the bulk, the joined cell has 57.5 µB, and its parts 57.9"], "moments_of_the_structures_atoms_bohr_magnetons": [2.67, 2.67, -0.22, -0.22, 2.36, 2.36, 2.25, 2.25, 2.45, 2.45, -0.18, -0.18, 2.32, 2.31, 2.3, 2.3, 2.45, 2.45, -0.17, -0.17, 2.3, 2.3, 2.23, 2.24, 2.4, 2.4, -0.17, -0.17, 2.45, 2.51, 2.86, 2.86, 0.0, 0.0, 0.0, 0.0, -0.0, 0.04, 0.0, 0.0, 0.0, -0.0, -0.0, 0.03, 0.0, 0.0, 0.0, 0.0, 0.0, 0.05, 0.0, 0.0, 0.0, 0.0, -0.0, 0.05], "structure": {"cell_A": [[4.538, 0.0, 0.0], [0.0, 5.168, 0.0], [0.0, 0.0, 38.4]], "symbols": "Fe Fe C C Fe Fe Fe Fe Fe Fe C C Fe Fe Fe Fe Fe Fe C C Fe Fe Fe Fe Fe Fe C C Fe Fe Fe Fe Cu Cu Cu Cu Cu Cu Cu Cu Cu Cu Cu Cu Cu Cu Cu Cu Cu Cu Cu Cu Cu Cu Cu Cu", "substrate_atoms": 32, "positions_from_the_learned_potential_A": [[3.8, 4.97, 7.38], [3.01, 2.39, 7.38], [0.28, 3.23, 7.38], [1.99, 0.65, 7.38], [0.74, 1.68, 8.61], [1.53, 4.26, 8.61], [3.8, 3.49, 9.41], [3.01, 0.91, 9.41], [0.74, 0.2, 10.64], [1.53, 2.78, 10.64], [4.26, 1.94, 10.64], [2.55, 4.52, 10.64], [3.01, 0.91, 11.87], [3.8, 3.49, 11.87], [1.53, 4.26, 12.67], [0.74, 1.68, 12.67], [3.8, 4.97, 13.9], [3.01, 2.39, 13.9], [0.28, 3.23, 13.9], [1.99, 0.65, 13.9], [0.74, 1.68, 15.13], [1.53, 4.26, 15.13], [3.8, 3.49, 15.93], [3.01, 0.91, 15.93], [0.74, 0.2, 17.16], [1.53, 2.78, 17.16], [4.26, 1.94, 17.16], [2.55, 4.52, 17.16], [3.01, 0.91, 18.39], [3.8, 3.49, 18.39], [1.53, 4.26, 19.19], [0.74, 1.68, 19.19], [4.44, 3.3, 31.02], [0.66, 2.01, 29.04], [3.7, 2.02, 27.04], [4.45, 3.3, 25.05], [0.73, 1.94, 23.17], [2.99, 2.36, 20.54], [4.44, 0.72, 31.02], [0.66, 4.59, 29.04], [3.7, 4.6, 27.04], [4.47, 0.71, 25.1], [0.62, 4.58, 23.13], [3.75, 4.97, 20.62], [2.17, 4.6, 31.02], [2.93, 3.3, 29.04], [1.43, 3.31, 27.04], [2.22, 4.61, 25.0], [2.93, 3.4, 22.81], [0.71, 3.15, 21.2], [2.17, 2.01, 31.02], [2.93, 0.72, 29.04], [1.43, 0.72, 27.04], [2.24, 2.05, 25.03], [3.06, 0.81, 23.01], [1.48, 0.55, 21.24]], "relaxed_positions_A": [[3.8, 4.97, 7.38], [3.01, 2.39, 7.38], [0.28, 3.23, 7.38], [1.99, 0.65, 7.38], [0.74, 1.68, 8.61], [1.53, 4.26, 8.61], [3.8, 3.49, 9.41], [3.01, 0.91, 9.41], [0.74, 0.2, 10.64], [1.53, 2.78, 10.64], [4.26, 1.94, 10.64], [2.55, 4.52, 10.64], [3.01, 0.91, 11.87], [3.8, 3.49, 11.87], [1.53, 4.26, 12.67], [0.74, 1.68, 12.67], [3.8, 4.97, 13.9], [3.01, 2.39, 13.9], [0.28, 3.23, 13.9], [1.99, 0.65, 13.9], [0.74, 1.68, 15.13], [1.53, 4.26, 15.13], [3.81, 3.48, 15.95], [3.0, 0.89, 15.95], [0.75, 0.19, 17.16], [1.52, 2.77, 17.17], [4.25, 1.92, 17.14], [2.55, 4.5, 17.13], [2.96, 0.95, 18.38], [3.85, 3.55, 18.41], [1.64, 4.17, 19.15], [0.61, 1.56, 19.15], [4.38, 3.27, 30.94], [0.61, 1.97, 28.96], [3.65, 1.98, 26.97], [4.4, 3.25, 24.97], [0.69, 1.9, 23.07], [2.99, 2.29, 20.52], [4.38, 0.68, 30.94], [0.61, 4.56, 28.96], [3.65, 4.56, 26.97], [4.43, 0.67, 25.01], [0.58, 4.52, 23.04], [3.69, 4.91, 20.61], [2.11, 4.56, 30.94], [2.88, 3.26, 28.96], [1.38, 3.27, 26.97], [2.18, 4.58, 24.93], [2.88, 3.36, 22.76], [0.71, 3.1, 21.09], [2.11, 1.97, 30.94], [2.88, 0.68, 28.96], [1.38, 0.69, 26.97], [2.2, 2.01, 24.96], [3.02, 0.78, 22.91], [1.42, 0.51, 21.14]], "largest_force_eV_per_A": 0.06}, "run_times": ["structure search with the learned potential PET-MAD and D3 (56 atoms): 102 s on 16 vCPUs (AMD EPYC).", "r²SCAN+rVV10 relaxation of a slab in our DFT code, 7 runs (24 to 56 atoms): 26 to 900 s each on 16 vCPUs (AMD EPYC, Intel Xeon).", "r²SCAN+rVV10 single point of a slab in our DFT code, 7 runs (24 to 56 atoms): 36 to 418 s each on 16 vCPUs (AMD EPYC, Intel Xeon)."]}